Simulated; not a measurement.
{"material": "amorphous Ti₇₇Ba₂₃ oxide", "family": "optical oxide films and glasses", "design": {"base": "Ti", "second": "Ba", "second_percent": 23, "third": null, "third_percent": 0, "fourth": null, "fourth_percent": 0}, "nominal_atomic_percent": {"Ba": 8.3, "O": 63.9, "Ti": 27.8}, "method": "One cell of this glass, which learned potentials quenched from the melt and DFT then relaxed. One cell's values scatter about the glass's. Springs kept the hot anions from pairing. So fast a quench leaves more disorder than a real glass has, and the composition may really crystallise or unmix. VASP then calculated the cells in r²SCAN+rVV10 at one k-point, without spin. A cell counts as relaxed if no force is over 0.15 eV/Å. A learned potential proposes how the ions follow a strain or a field, and directions in which it slides are pinned. That can leave one cell's modulus a fifth too high. The moduli are Voigt's averages, an upper bound. Neighbours are counted within 1.32 times the cation's usual distance to its three nearest anions, and their means are over the cations. The mean bond length averages each kind of bond's median. The formation energy is from the elements' crystals and molecules, whose runs had their own cutoff and k-meshes, with no correction. The electrons' responses are plain r²SCAN's. The spectrum is of independent electrons on a finer mesh, with the empty bands raised by HSE06's shift. Tauc's line is fitted where α is 30,000 to 200,000 per cm, and no gap is given where it ends well below the cells' lowest transitions. The index is at 633 nm, from ε∞ in a finite field, with that spectrum's dispersion.", "check_against_measurements": {"summary": "Against measurements on dense films and bulk glasses of oxides and oxynitrides, this method's mean error, and its root-mean-square error in a change, were: density 1% low and 5% (45 cases); Young's modulus 18% low and 21% (29 cases); index 1% high and 3% (34 cases); dielectric constant κ 3% low and 37% (76 cases); Tauc gap 13% low and 23% (31 cases, and 1 with no value). Over amorphous materials of all sorts, they were 1% high and 2% for 50 bond lengths, and 1% high and 13% for 53 coordination numbers. No formation energy or thermal conductivity was compared.", "properties": {"density": {"bar": "met", "least_change_taken_as_resolved": "12%"}, "Young's modulus": {"bar": "missed, with an error in a change of 21% (23% among films), against a bar of 11% and 64% for predicting no change", "least_change_taken_as_resolved": "26%"}, "refractive index": {"bar": "missed, with an error in a change of 4.1% among films, against a bar of 3.5% and 19% for predicting no change", "least_change_taken_as_resolved": "7%"}, "dielectric constant κ": {"bar": "missed, with an error in a change of 37% (45% among films), against a bar of 15% and 90% for predicting no change", "least_change_taken_as_resolved": "57%"}, "Tauc gap": {"bar": "missed, with an error in a change of 23%, against a bar of 9% and 39% for predicting no change", "least_change_taken_as_resolved": "26%"}, "mean bond length": {"bar": "missed, with an error in a change of 2.7% among films, against a bar of 2% and 22% for predicting no change", "least_change_taken_as_resolved": "4%"}, "mean coordination number": {"bar": "missed, with an error in a change of 13% (15% among films), against a bar of 10% and 69% for predicting no change", "least_change_taken_as_resolved": "17%"}}}, "atoms_in_the_cell": {"Ba": 8, "O": 64, "Ti": 28}, "density_g_per_cm3": 4.326, "youngs_modulus_gpa": 93.122, "mean_coordination": 6.306, "mean_bond_length_angstrom": 2.209, "formation_energy_ev_per_atom": -3.368, "static_dielectric_constant": 23.832, "refractive_index": 2.191, "tauc_gap_ev": 4.351, "bulk_modulus_gpa": 93.703, "shear_modulus_gpa": 34.894, "electronic_dielectric_constant": 4.558, "hse06_gap_between_levels_at_gamma_ev": 4.357, "failures": [], "structure_from_the_learned_potential": {"cubic_cell_side_angstrom": 10.994, "positions_angstrom": {"Ba": [[9.135, 9.746, 7.568], [5.158, 2.224, 0.68], [2.155, 8.998, 6.056], [2.001, 1.374, 8.752], [4.849, 9.9, 3.445], [2.46, 6.223, 2.404], [8.465, 1.287, 3.366], [10.158, 4.464, 8.412]], "O": [[8.492, 2.149, 0.634], [4.786, 9.52, 6.486], [5.454, 6.309, 0.311], [6.756, 4.847, 7.852], [5.987, 2.303, 7.117], [6.647, 0.238, 10.355], [7.068, 0.265, 6.273], [0.64, 2.774, 6.743], [6.299, 7.137, 6.204], [4.539, 0.492, 8.415], [3.433, 2.859, 6.377], [0.756, 5.632, 6.327], [6.605, 9.263, 8.466], [1.844, 0.726, 4.811], [4.138, 8.871, 9.125], [0.898, 7.691, 4.032], [9.205, 10.773, 0.511], [4.419, 0.82, 5.141], [6.814, 10.82, 2.097], [6.293, 7.784, 3.063], [1.896, 3.779, 4.506], [7.448, 5.473, 4.215], [9.341, 1.108, 5.97], [4.584, 2.787, 3.548], [9.368, 4.755, 10.921], [5.868, 8.846, 0.236], [0.016, 2.453, 10.499], [3.849, 10.855, 0.09], [1.025, 0.439, 1.036], [2.425, 10.065, 2.758], [1.897, 7.201, 8.158], [9.303, 7.528, 4.072], [3.987, 7.555, 4.511], [9.02, 6.158, 6.566], [5.02, 6.692, 8.824], [3.427, 8.336, 1.062], [9.358, 3.942, 2.597], [6.868, 3.304, 2.399], [2.787, 6.523, 10.394], [8.697, 1.96, 8.614], [10.201, 6.72, 1.842], [1.599, 9.436, 10.136], [10.56, 0.073, 9.46], [6.741, 4.042, 10.672], [3.468, 5.364, 6.848], [4.468, 4.164, 8.912], [10.878, 1.944, 3.783], [10.634, 10.241, 3.436], [10.547, 5.281, 4.196], [1.819, 4.298, 8.453], [0.553, 8.826, 1.306], [4.933, 5.483, 3.055], [0.1, 6.218, 10.179], [10.136, 8.377, 9.939], [10.767, 8.264, 6.482], [2.355, 1.866, 2.628], [2.764, 2.716, 10.931], [8.2, 3.52, 6.076], [5.599, 4.648, 5.514], [8.254, 8.345, 0.987], [0.995, 4.016, 1.831], [7.842, 6.535, 9.891], [7.819, 5.864, 1.607], [0.634, 10.988, 6.952]], "Ti": [[6.731, 7.347, 1.345], [3.117, 5.492, 8.685], [0.188, 1.265, 5.848], [1.909, 4.268, 6.401], [10.705, 9.809, 10.85], [7.917, 1.942, 6.923], [5.124, 10.375, 9.717], [5.296, 0.412, 6.638], [6.42, 5.491, 9.598], [8.141, 3.889, 0.95], [4.902, 3.828, 7.122], [1.24, 7.558, 9.708], [1.152, 0.336, 3.058], [2.432, 9.862, 0.836], [3.106, 2.201, 4.44], [7.415, 10.106, 0.634], [5.852, 4.1, 3.658], [10.494, 6.832, 5.565], [9.536, 1.443, 10.236], [4.384, 7.629, 10.556], [10.672, 8.396, 2.981], [9.471, 6.615, 0.073], [5.499, 6.747, 4.472], [9.035, 5.828, 3.16], [5.497, 8.235, 7.621], [1.422, 2.414, 0.915], [0.113, 3.726, 3.372], [7.485, 5.296, 6.189]]}}, "structure_relaxed_by_dft": {"cubic_cell_side_angstrom": 10.995, "positions_angstrom": {"Ba": [[9.155, 9.763, 7.584], [5.182, 2.219, 0.654], [2.162, 9.014, 6.064], [1.985, 1.386, 8.758], [4.86, 9.905, 3.465], [2.438, 6.232, 2.413], [8.461, 1.269, 3.368], [10.148, 4.462, 8.431]], "O": [[8.511, 2.147, 0.648], [4.806, 9.537, 6.475], [5.486, 6.301, 0.289], [6.711, 4.849, 7.822], [5.98, 2.299, 7.136], [6.654, 0.219, 10.324], [7.073, 0.267, 6.298], [0.631, 2.774, 6.758], [6.29, 7.111, 6.185], [4.523, 0.481, 8.414], [3.431, 2.873, 6.374], [0.756, 5.629, 6.329], [6.644, 9.198, 8.448], [1.845, 0.74, 4.815], [4.148, 8.868, 9.101], [0.892, 7.709, 4.048], [9.195, 10.764, 0.503], [4.432, 0.844, 5.137], [6.786, 10.828, 2.067], [6.285, 7.785, 3.075], [1.887, 3.777, 4.519], [7.453, 5.472, 4.209], [9.34, 1.117, 5.979], [4.551, 2.801, 3.497], [9.408, 4.759, 10.973], [5.85, 8.839, 0.216], [0.017, 2.449, 10.498], [3.851, 10.85, 0.089], [1.008, 0.448, 1.051], [2.437, 10.085, 2.763], [1.927, 7.207, 8.165], [9.307, 7.531, 4.077], [3.966, 7.558, 4.501], [9.019, 6.146, 6.552], [5.028, 6.691, 8.833], [3.443, 8.332, 1.076], [9.36, 3.948, 2.614], [6.874, 3.306, 2.402], [2.795, 6.529, 10.404], [8.706, 1.976, 8.625], [10.187, 6.748, 1.839], [1.604, 9.437, 10.148], [10.577, 0.072, 9.475], [6.784, 4.031, 10.653], [3.474, 5.365, 6.857], [4.469, 4.163, 8.928], [10.865, 1.938, 3.795], [10.625, 10.244, 3.437], [10.585, 5.305, 4.168], [1.82, 4.297, 8.454], [0.583, 8.825, 1.315], [4.928, 5.494, 3.033], [0.099, 6.23, 10.151], [10.119, 8.393, 9.971], [10.778, 8.251, 6.507], [2.319, 1.882, 2.64], [2.768, 2.716, 10.944], [8.184, 3.52, 6.073], [5.584, 4.637, 5.489], [8.222, 8.335, 0.97], [0.983, 4.027, 1.833], [7.887, 6.49, 9.842], [7.815, 5.864, 1.614], [0.63, 10.993, 6.951]], "Ti": [[6.718, 7.332, 1.364], [3.113, 5.497, 8.692], [0.182, 1.275, 5.847], [1.912, 4.263, 6.411], [10.713, 9.819, 10.868], [7.91, 1.948, 6.935], [5.094, 10.373, 9.733], [5.296, 0.42, 6.648], [6.43, 5.474, 9.587], [8.158, 3.887, 0.969], [4.917, 3.842, 7.139], [1.256, 7.566, 9.717], [1.143, 0.351, 3.048], [2.438, 9.831, 0.863], [3.107, 2.197, 4.461], [7.402, 10.097, 0.613], [5.827, 4.09, 3.644], [10.511, 6.831, 5.571], [9.536, 1.436, 10.243], [4.408, 7.625, 10.538], [10.665, 8.404, 2.992], [9.466, 6.629, 0.056], [5.474, 6.735, 4.463], [9.045, 5.826, 3.156], [5.503, 8.227, 7.604], [1.411, 2.427, 0.915], [0.128, 3.726, 3.388], [7.482, 5.308, 6.162]]}}, "run_times": ["melt and quench on the learned potential PET-MAD-S 1.6 (with VASP's single points, to correct its pressure), 6 runs (100 to 102 atoms): 5,471 to 10,446 s each on 4 vCPUs (AMD EPYC, Intel Xeon).", "r²SCAN+rVV10 relaxation in VASP, 6 runs (100 to 102 atoms): 518 to 841 s each on 16 vCPUs (AMD EPYC, Intel Xeon).", "r²SCAN response to a field in VASP, 4 runs (100 to 102 atoms): 1,205 to 2,543 s each on 16 vCPUs (AMD EPYC, Intel Xeon).", "r²SCAN+rVV10 force constants in VASP, 4 runs (100 to 102 atoms): 703 to 1,462 s each on 16 vCPUs (AMD EPYC, Intel Xeon).", "r²SCAN+rVV10 elastic constants in VASP, 6 runs (100 to 102 atoms): 1,264 to 3,909 s each on 16 vCPUs (AMD EPYC, Intel Xeon).", "HSE06 levels in VASP, 4 runs (100 to 102 atoms): 213 to 497 s each on 16 vCPUs (AMD EPYC, Intel Xeon).", "r²SCAN optical spectrum in VASP, 4 runs (100 to 102 atoms): 766 to 1,195 s each on 16 vCPUs (AMD EPYC, Intel Xeon)."]}